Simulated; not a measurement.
{"formula": "ZrRh3", "space_group": "Pm-3m", "property": "the elastic constants, and the bulk, shear and Young's moduli", "method": {"name": "small strains, starting from the crystal as relaxed in MS2", "program": "VASP 6.6.1", "run_in": "MS2", "as_run": ["VASP strained the relaxed crystal, in MS2."], "in_general": "The cell is strained slightly along each independent direction, its atoms are relaxed, and the elastic constants are read from the stresses, in the ground state's own method and magnetic order. The moduli are Hill's means for a dense polycrystal at 0 K. They say how a perfect crystal gives at first, and nothing of when it yields or breaks. Our DFT code, VASP or ABINIT gives the forces and stresses, and our own scripts fit the constants to them. Outside our DFT code they also relax the atoms, and they correct VASP's stress for its cutoff."}, "notes": ["VASP strained the relaxed crystal, in MS2."], "values": {"bulk_modulus_in_GPa": 238, "shear_modulus_in_GPa": 132, "Young's_modulus_in_GPa": 335}, "structure": {"cell": {"a": 3.915}, "sites": [["Zr", "1a", 0, 0, 0], ["Rh", "3c", 0, 0.5, 0.5]], "relaxed_in": "MS2", "starting_structure": "a measured one from the Crystallography Open Database"}, "notes_on_the_results": {"notes": ["Elastic constants in GPa (atoms relaxed under strains of about 2%): C₁₁ = 365, C₁₂ = 174, C₄₄ = 164.", "A polycrystal, by Hill's mean: bulk modulus 238 GPa, shear modulus 132 GPa, Young's modulus 335 GPa, Poisson's ratio 0.27."]}, "run_times": {"this_calculation": ["The learned potential PET-OMat, finite-difference Hessian to precondition DFT's relaxation, 2 runs (4 atoms): 1 s each on 4 vCPUs (Intel Xeon).", "VASP, MS2 relaxation in a fixed cell for the elastic constants, 2 runs (4 atoms, 19×19×19 k-mesh, 1 step): 3.5 to 5.0 min each on 32 vCPUs.", "Together these used 4.5 vCPU-hours."]}}